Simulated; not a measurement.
{"formula": "RbO2H2F", "space_group": "P-42_1m", "property": "band gap", "method": {"name": "HSE06, without phonons or spin–orbit coupling, but for the values that name the coupling", "program": "dft"}, "values": {"band_gap_eV": 6.63, "gap_type": "indirect", "valence_top_at": "Γ", "conduction_bottom_at": "Z", "least_direct_gap_eV": 6.66, "least_direct_gap_at": "Z", "band_gap_with_spin_orbit_eV": 6.62}, "structure": {"cell": {"a": 12.062, "c": 4.346}, "sites": [["Rb", "2a", 0, 0, 0], ["Rb", "2c", 0, 0.5, 0.2679], ["Rb", "4e", 0.2355, 0.7355, 0.2547], ["O", "8f", 0.0022, 0.2122, 0.3599], ["O", "8f", 0.0083, 0.2179, 0.6937], ["H", "8f", 0.038, 0.7147, 0.7361], ["H", "8f", 0.0682, 0.2585, 0.3007], ["F", "4e", 0.1124, 0.6124, 0.7782], ["F", "4e", 0.3344, 0.8344, 0.7615]], "relaxed_in": "r²SCAN", "starting_structure": "a measured one from the Crystallography Open Database"}, "ground_state": {"method": "r²SCAN", "program": "dft", "energy_above_hull_meV_per_atom": 146, "band_gap_eV": 4.94, "magnetic_order": "none"}, "notes_on_the_results": {"notes": ["The gap with spin–orbit coupling is HSE06's, less the 0.01 eV that the coupling takes from the gap in r²SCAN on this structure."], "on_the_method": {"known_error": "In our tests on 19 crystals other than halides to which it gave over 6 eV, HSE06 missed the measured gap, mostly an edge of absorption, by 0.65 eV on average, and was usually too narrow."}}, "run_times": {"this_property": ["HSE06 single point with band energies (48 atoms, 12 k-points, bands at 5 k-points): 39 s on 16 vCPUs (AMD EPYC).", "r²SCAN+SOC single point with band energies (48 atoms, 16 k-points, with a search for the band edges over many further k-points): 2.5 min on 16 vCPUs (AMD EPYC).", "Together these used 51 vCPU-minutes.", "Of these, the runs added for a study of the band edges with spin–orbit coupling (methods run: r²SCAN+SOC) used 41 vCPU-minutes.", "A calculation may also rest on runs that weren't added for it."]}}